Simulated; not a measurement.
{"formula": "Na2SnO3", "space_group": "C2/c", "property": "lattice thermal conductivity", "of": {"temperature_K": 600}, "method": {"name": "the phonons' Boltzmann equation with three-phonon, four-phonon and isotope scattering, and wave-like tunnelling between branches, on forces from r²SCAN", "program": "The DFT code, phono3py 4.13 and FourPhonon 1.3, with our own scripts for the force constants", "known_error": "In our test of r²SCAN near 300 K on 7 crystals with such strongly damped phonons, it was typically a factor of 1.4 from the measured value, and mostly too low."}, "notes": ["The crystal is taken as perfectly ordered, and any mixing of its elements on one kind of site, as in a solid solution, would usually lower the conductivity, and greatly if their masses differ widely.", "The conductivity is a mean over directions, for the perfect lattice as it is at 0 K, whether or not that survives to this temperature.", "The force constants were fitted to the forces in 70 randomly displaced supercells, with Born charges found by perturbation theory with r²SCAN.", "The strongest bonds set the cubic forces' share, which says little of a loosely held atom.", "The carriers' medians are weighted by the heat that each mode carries, and that of the free path needn't be the product of the other two. These medians follow whichever modes still carry the heat, so more scattering can raise them.", "Branches are counted from the lowest at each wavevector.", "The phonons' mesh has 210 wavevectors, and a listed mode's share of the heat is that of all its equivalent wavevectors together. The modes nearest Γ also stand for the longer waves that the mesh misses, so their shares, and those of the lowest frequencies, depend on the mesh. The four-phonon rates are sampled at random, so the lifetime and share of a mode that is scattered mostly that way can be far off.", "Tunnelling between branches is in the conductivity, and is left out of the shares of the heat and of the medians.", "An element's sites are numbered in the order in which the structure lists them.", "Wavevectors q are in the reciprocal axes of the conventional cell.", "The values leave out spin–orbit coupling.", "The remaining notes are on the crystal's structure and ground state.", "The gap in r²SCAN is typically 20 to 30% too narrow, by our tests."], "caution": "Some of these results are doubtful; see the notes after them.", "values": {"conductivity_W_per_m_K": 2.8, "conductivity_by_axis_W_per_m_K": {"a": 3.1, "b": 3.4, "c": 2.0}, "principal_conductivities_W_per_m_K": [2.0, 3.1, 3.4], "isotopically_pure_conductivity_W_per_m_K": 2.8, "conductivity_in_100_nm_grains_W_per_m_K": 2.4, "conductivity_by_axis_within_one_100_nm_grain_W_per_m_K": {"a": 2.7, "b": 2.8, "c": 1.8}, "frequency_below_which_heat_is_carried_in_100_nm_grains_cm-1": {"50%": 83, "90%": 237}, "percent_of_heat_by_the_lowest_three_branches_in_100_nm_grains": 55, "lattice_thermal_diffusivity_mm2_per_s": 0.86, "isochoric_heat_capacity_MJ_per_m3_K": 3.26, "heat_carriers": {"median_free_path_nm": 12, "median_speed_km_per_s": 3.4, "median_lifetime_ps": 3.3, "percent_of_heat_capacity_that_carries_half_the_heat": 0.78}, "frequency_below_which_heat_is_carried_cm-1": {"50%": 76, "90%": 218}, "percent_of_heat_by_frequency_cm-1": {"0 to 50": 23, "50 to 100": 47, "100 to 150": 15, "150 to 200": 4, "200 to 250": 4, "250 to 300": 2, "300 to 350": 1, "350 to 400": 1, "over 400": 5}, "percent_of_heat_by_branch": {"1": 13, "2": 32, "3": 15, "4": 13, "5": 6, "6": 2, "7 to 72": 19}, "modes_that_carry_the_most_heat": [{"branch": 3, "at": "q = (0, 1/5, 0)", "equivalent_wavevectors": 2, "frequency_cm-1": 46, "speed_km_per_s": 6.5, "lifetime_ps": 12, "percent_of_heat": 4.1}, {"branch": 3, "at": "q = (1/7, 1/5, 0)", "equivalent_wavevectors": 4, "frequency_cm-1": 73, "speed_km_per_s": 6.2, "lifetime_ps": 5.1, "percent_of_heat": 3.5}, {"branch": 2, "at": "q = (0, 1/5, 1/3)", "equivalent_wavevectors": 4, "frequency_cm-1": 47, "speed_km_per_s": 3.8, "lifetime_ps": 11, "percent_of_heat": 3.5}, {"branch": 2, "at": "q = (0, 1/5, 0)", "equivalent_wavevectors": 2, "frequency_cm-1": 28, "speed_km_per_s": 3.9, "lifetime_ps": 23, "percent_of_heat": 2.9}, {"branch": 2, "at": "q = (1/7, 0, 0)", "equivalent_wavevectors": 2, "frequency_cm-1": 33, "speed_km_per_s": 3.8, "lifetime_ps": 17, "percent_of_heat": 2.8}, {"branch": 3, "at": "q = (1/7, 0, 0)", "equivalent_wavevectors": 2, "frequency_cm-1": 58, "speed_km_per_s": 6.5, "lifetime_ps": 5.1, "percent_of_heat": 2.4}, {"branch": 2, "at": "q = (1/7, 1/5, 0)", "equivalent_wavevectors": 4, "frequency_cm-1": 43, "speed_km_per_s": 3.8, "lifetime_ps": 9.3, "percent_of_heat": 2.4}, {"branch": 2, "at": "q = (1/7, 0, −1/3)", "equivalent_wavevectors": 2, "frequency_cm-1": 47, "speed_km_per_s": 3.8, "lifetime_ps": 12, "percent_of_heat": 2.1}], "heat_capacity_weighted_anharmonic_linewidth_percent_of_frequency": 4.3, "that_linewidth_without_four_phonon_scattering_percent": 2.7, "cubic_forces_at_classical_thermal_displacements_percent_of_harmonic": 24, "four_phonon_percent_of_heat_carrying_phonons_scattering": 17, "tunnelling_percent_of_conductivity": 20}, "structure": {"cell": {"a": 5.53, "b": 9.587, "c": 11.031, "beta": 99.8}, "sites": [["Na", "4c", 0.25, 0.25, 0], ["Na", "4e", 0, 0.5853, 0.25], ["Na", "8f", 0.2369, 0.4212, 0.4998], ["Sn", "4e", 0, 0.2511, 0.25], ["Sn", "4e", 0, 0.9184, 0.25], ["O", "8f", 0.0954, 0.0847, 0.1438], ["O", "8f", 0.1472, 0.4009, 0.1431], ["O", "8f", 0.1488, 0.2304, 0.6444]], "relaxed_in": "r²SCAN", "starting_structure": "a calculated one from the Materials Cloud three-dimensional crystals database, as copied in the data set Massive Atomic Diversity"}, "ground_state": {"method": "r²SCAN", "program": "dft", "energy_above_hull_meV_per_atom": 0, "magnetic_order": "none"}, "notes_on_the_results": {"notes": ["The direction of the lowest principal value lies 1° from the normal to a and b.", "The conductivity would be 24% higher without four-phonon scattering, and unchanged in the relaxation-time approximation.", "Our own correction for the longest sound waves, which phono3py's mesh samples poorly, gives 11% of the conductivity.", "The grains' walls are taken to scatter every phonon. The conductivity in grains includes 0.57 W/(m K) of tunnelling, which was calculated again with the walls' scattering added to the modes' widths. The values by axis within one grain include tunnelling.", "Tunnelling isn't calculated again for the mean values without four-phonon scattering and with one isotope of each element, but is held at 0.57 W/(m K).", "By the fitted force constants, the lowest optical mode at Γ is 66 cm⁻¹, moving the atoms mostly along a, with 71% of its kinetic energy on Sn (36% on Sn2 and 35% on Sn1) and 22% on O; and the lowest mode of the waves that double the cell, at q = (0, 0, 1/2), is 43 cm⁻¹, moving the atoms mostly along a, with 60% of its kinetic energy on Sn (30% on Sn2 and 30% on Sn1), 22% on O and 18% on Na. A mode can be low because its atoms are heavy, so these shares needn't show which atom is held most loosely.", "At 600 K its phonons are strongly damped. Heat then also shifts their frequencies, which is left out, and can change the value by a third or more.", "A separate calculation of its harmonic spectrum, by frozen waves, found no imaginary mode at its own wavevectors."]}, "run_times": {"this_property": ["Drawing of randomly displaced supercells: 2 s on 4 vCPUs (AMD EPYC).", "r²SCAN single point, 72 runs: from 8 s (120 atoms, 2 k-points) to 32 s (120 atoms, 2×2×2 k-mesh) on 16 vCPUs (AMD EPYC), summing to 18 min.", "r²SCAN single point, 2 runs (72 atoms, 3 k-points): 17 s each on 4 vCPUs (AMD EPYC).", "r²SCAN DFPT permittivity and Born charges with their ground state (24 atoms, 32 k-points, further k-points of its own for the field's response): 22 s on 16 vCPUs (AMD EPYC).", "phono3py and FourPhonon, phonon Boltzmann transport with three-phonon scattering and randomly sampled four-phonon processes, after a fit of force constants to given forces (24 atoms, 210 three-phonon q-points): 6.4 min on 16 vCPUs (AMD EPYC).", "Together these used 6.6 vCPU-hours."]}}